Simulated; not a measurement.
{"formula": "InGa12Al6", "space_group": "R-3m", "property": "Bader charges", "method": {"name": "r²SCAN, with Bader's analysis of the density", "program": "our DFT code", "known_error": "In our tests on over 100 crystals, our DFT code's and VASP's mean charges of an element differed by 0.01 e in the median, and by about 0.3 e at most, in perchlorates, where our DFT code's match a calculation with all the electrons."}, "notes": ["A Bader charge is not an oxidation state: in a salt it's usually smaller, and in an alloy it also counts how the atoms share the space.", "Our own script averages the atoms' charges, and gives any maximum of the density on a bond between two like atoms of a non-metal or metalloid to those atoms.", "Electrons between the atoms, as in an electride, count as an atom's unless the density has a maximum there."], "structure": {"cell": {"a": 12.099, "c": 8.332}, "sites": [["In", "3a", 0, 0, 0], ["Ga", "18g", 0.3859, 0, 0.5], ["Ga", "18h", 0.0864, 0.9136, 0.2626], ["Al", "18h", 0.1284, 0.8716, 0.5682]], "relaxed_in": "r²SCAN", "starting_structure": "a calculated one from the Alexandria database"}, "values": {"mean_charges_e": {"In": 0.15, "Ga": -0.45, "Al": 0.88}, "mean_basin_volumes_Å3": {"In": 25.2, "Ga": 20.8, "Al": 12.9}}, "ground_state": {"method": "r²SCAN", "program": "our DFT code", "energy_above_hull_meV_per_atom": 82, "magnetic_order": "none"}, "run_times": {"this_property": ["Our DFT code, r²SCAN single point with Bader charges (19 atoms, 256 k-points): 11 s on 16 vCPUs (AMD EPYC)."]}}